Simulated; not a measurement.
{"formula": "Sr2BiV3O11", "space_group": "P-1", "property": "point defect", "of": {"defect": "Li on Sr's site", "site": ["Sr", "2i", 0.1583, 0.6079, 0.8646]}, "method": {"name": "r²SCAN supercell at one k-point, searched from several starting structures in PBEsol, corrected for its size, and set against HSE06's band edges", "program": "VASP 6.6.1, with our DFT code for the band edges and the permittivity, and pydefect 0.10.1 for the correction", "known_error": "Twenty-four acceptors' levels were 0.26 eV from measured ones on average, and mostly too deep; formation energies were 0.5 eV off for Schottky and Frenkel pairs, nearly all in halides, and a like calculation of neutral oxygen vacancies was 0.8 eV off."}, "notes": ["This Li has no valence electron left to give once the defect's charge is −1, so at +1 the further holes are on the host's atoms. Only the nearest neighbours are listed, so longer bonds may be left out. In such a compound of Bi and V, HSE06's gap may be too wide as well as too narrow, and the levels' depths err with it. The edges' error also passes into the formation energies of charged states, and of those with a shallow or localised carrier."], "caution": "Some of these results are doubtful; see the notes after them.", "structure": {"cell": {"a": 6.984, "b": 7.009, "c": 10.225, "alpha": 98.87, "beta": 95.76, "gamma": 92.54}, "sites": [["Sr", "2i", 0.147, 0.2543, 0.4761], ["Sr", "2i", 0.1583, 0.6079, 0.8646], ["Bi", "2i", 0.3468, 0.076, 0.1406], ["V", "2i", 0.1392, 0.1114, 0.8351], ["V", "2i", 0.3423, 0.7634, 0.5391], ["V", "2i", 0.3683, 0.5769, 0.237], ["O", "2i", 0.0451, 0.0578, 0.2327], ["O", "2i", 0.084, 0.2584, 0.9726], ["O", "2i", 0.1634, 0.4655, 0.2633], ["O", "2i", 0.1861, 0.9139, 0.489], ["O", "2i", 0.2002, 0.2576, 0.7301], ["O", "2i", 0.1998, 0.6041, 0.5986], ["O", "2i", 0.3276, 0.7493, 0.1375], ["O", "2i", 0.3285, 0.9719, 0.8927], ["O", "2i", 0.4686, 0.1264, 0.3506], ["O", "2i", 0.4734, 0.6596, 0.4055], ["O", "2i", 0.4926, 0.4026, 0.1561]], "relaxed_in": "r²SCAN", "starting_structure": "a calculated one from the Materials Project"}, "values": {"host_band_gap_eV": 4.05, "stable_charges": [1, -1], "further_charges_may_be_stable": true, "transition_levels": [{"charges": "+1/-1", "above_valence_band_eV": 0.95, "below_conduction_band_eV": 3.1}], "formation_energy_with_fermi_level_at_valence_band_top_eV": {"+1": 0.78, "-1": 2.67}, "formation_energy_with_fermi_level_in_mid_gap_eV": 0.65, "growth_for_these_energies": {"favours_the_defect": "most", "chemical_potentials_from_elements_at_0_K_eV": {"Li": -3.34, "Sr": -6.83}, "in_equilibrium_with": ["O₂ gas at 1000 K and 1 bar", "solid BiVO₄ from the Materials Project", "solid LiVO₃ from the Materials Project"]}}, "ground_state": {"method": "r²SCAN", "program": "our DFT code", "energy_above_hull_meV_per_atom": 0, "magnetic_order": "none"}, "notes_on_the_results": {"notes": ["Charges from +1 to −1 were calculated, in a supercell of 68 atoms whose images lie 9.7 Å apart. There, at one mean-value k-point, away from Γ, VASP relaxed ten defect structures with PBEsol, and then, with r²SCAN, the best at each charge that the defect held. A relaxation stops, often at its first step in the second functional, once it is predicted to gain under 4 meV more in the first or 8 meV in the second, and that gain is counted. One that runs out of steps may have up to 50 meV left. The size correction (after Kumagai and Oba) uses a static permittivity of 12.8 to 20.0 by axis. Of two sites it is on the one that is lowest at a charge of −1, by 0.23 eV in PBEsol. Its other charges were started only there, and on another site its levels may differ.", "Aligned by the mean electrostatic potential, HSE06's valence-band top lies 0.52 eV below r²SCAN's, and its conduction-band bottom 0.50 eV above r²SCAN's, whose gap is 3.03 eV with the supercell's settings. These values leave out spin–orbit coupling, which narrows the ground state's gap by 0.09 eV. Unless it is said below, a deep level stays put while those edges move, so its depth changes by that edge's shift.", "The level (+1/−1) is where those two charges cross, but the charge 0 may be stable between them, since the search for a trapped hole found only one that has at most a quarter of its orbital on any one atom, and whose depth this method can't give. Such a carrier can still be a small polaron that one atom shares with its neighbours. By r²SCAN or r²SCAN+rVV10, with the self-interaction taken out, most that we examined had over two thirds of their orbital on seven atoms. The charge of +1 may not be stable at all, since the state at a charge of 0 may lie lower.", "At a charge of −1, it has 4 O at 1.96 to 2.16 Å, where Sr had 8 O at 2.47 to 2.92 Å (of which 4 O are now 3.30 to 4.04 Å away), and lies 1.0 Å off the site. At a charge of +1, it has 4 O at 1.97 to 2.13 Å, where Sr had 8 O at 2.47 to 2.92 Å (of which 4 O are now 3.34 to 3.95 Å away), and lies 0.9 Å off the site.", "These further numbers aren't settled. At a charge of 0 the search for a trapped hole found one that is bound by 0.79 eV, but only 21% of it lies on its leading atom. The distortion that traps the hole costs 0.81 eV, so that its light would peak at 2.44 eV.", "O₂ is taken as no richer than at 1000 K and 1 bar, and all else is at 0 K. With the Fermi level less than 1.37 eV below the conduction-band bottom its energy is below zero, so it would form until it had pushed the Fermi level back.", "The remaining notes are on the crystal's structure and ground state.", "Without spin–orbit coupling, a wide gap in r²SCAN of an oxide of Bi is typically within about 10% of the measured edge of absorption."]}, "run_times": {"this_property": ["Our DFT code, r²SCAN single point (34 atoms, 24 k-points): 10 s on 16 vCPUs (AMD EPYC).", "Our DFT code, HSE06 single point with band energies (34 atoms, 12 k-points, bands at 2 k-points): 3.6 min on 16 vCPUs (AMD EPYC).", "Our DFT code, r²SCAN single point with band energies (34 atoms, 40 k-points, bands at 4 k-points): 15 s on 16 vCPUs (AMD EPYC).", "Our DFT code, r²SCAN DFPT Γ-point phonons, permittivity and Born charges with their ground state (34 atoms, 24 k-points, further k-points of its own for the field's response): 2.3 min on 16 vCPUs (Intel Xeon).", "pydefect, finite-size charge corrections, 17 runs: 2 to 5 s each on 4 vCPUs, summing to 52 s.", "Its runs, timed or not, include those on the perfect crystal, and any on an element, but not those behind its hull of competing phases."]}}